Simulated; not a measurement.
{"formula": "Li4WO5", "space_group": "P-1", "property": "doping limits", "method": {"name": "r²SCAN supercells of the charged native defects, at one k-point, corrected for their size, and set against HSE06's band edges", "program": "VASP 6.6.1, with our DFT code for the band edges and the permittivity, and pydefect 0.10.1 for the correction", "known_error": "Where two crystals' limits differed by 0.75 eV or more, the one with the lower value had reached the higher measured carrier density in 26 of 26 p-type pairs, mostly against three oxides, and 36 of 47 n-type ones, and in wide gaps the limits can be too hopeful by 0.7 eV or more."}, "notes": ["A limit is the Fermi level at which the first of these native defects costs nothing, and says nothing of whether a dopant dissolves or is shallow.", "The remaining notes are on the crystal's structure and ground state.", "In a wide-gap oxide of Ti, V, Nb, Ta, Mo or W, the gap in r²SCAN is typically 0 to 15% below the measured edge of absorption, by our tests."], "caution": "Some of these results are doubtful; see the notes after them.", "structure": {"cell": {"a": 5.059, "b": 5.094, "c": 7.703, "alpha": 108.5, "beta": 101.8, "gamma": 101.29}, "sites": [["Li", "1a", 0, 0, 0], ["Li", "1f", 0.5, 0, 0.5], ["Li", "2i", 0.0703, 0.1929, 0.6977], ["Li", "2i", 0.1945, 0.3846, 0.3893], ["Li", "2i", 0.2788, 0.5965, 0.0982], ["W", "2i", 0.3917, 0.7795, 0.7821], ["O", "2i", 0.0737, 0.6094, 0.8451], ["O", "2i", 0.1663, 0.8118, 0.5722], ["O", "2i", 0.2779, 0.0107, 0.249], ["O", "2i", 0.3684, 0.1752, 0.9583], ["O", "2i", 0.4494, 0.4313, 0.664]], "relaxed_in": "r²SCAN", "starting_structure": "a calculated one from the Open Quantum Materials Database"}, "values": {"host_band_gap_eV": 5.06, "p_type_limit_above_valence_band_eV": null, "n_type_limit_below_conduction_band_eV": -0.08, "growth_for_these_limits": "the best for each doping", "are_only_lower_bounds": true}, "ground_state": {"method": "r²SCAN", "program": "our DFT code", "energy_above_hull_meV_per_atom": 0, "magnetic_order": "none"}, "notes_on_the_results": {"notes": ["The limits are from vacancies of Li, W and O; the vacancy of a whole W₂O₁₀ ion; interstitial Li, W and O; the antisites O on Li, O on W, Li on O, W on O, W on Li and Li on W. Of the sites of Li and O, only three each were calculated. Net charges are in brackets, with any spin. With its electrons paired, each is taken at its usual charges, or, if it has none, at growing charges of both signs, up to one that is too great for it, and beyond 4 only as far as its ions' full charges lead. Unpaired electrons are tried where one of those states has a level for them. A listed state needn't be the defect's stable one anywhere in the gap, and at a high charge may include carriers that the host traps beside it. No molecular ion was calculated as an interstitial. The supercell has 100 atoms, and its images lie 10.1 Å apart. There, at one mean-value k-point, away from Γ, VASP relaxed 130 defect structures with PBEsol, and then, with r²SCAN, each defect's best at each charge that it held. A relaxation stops, often at its first step in the second functional, once it is predicted to gain under 4 meV more in the first or 8 meV in the second, and that gain is counted. One that runs out of steps may have up to 50 meV left. The size correction (after Kumagai and Oba) uses a static permittivity of 15 to 23 by axis.", "Aligned by the mean electrostatic potential, HSE06's valence-band top lies 0.77 eV below r²SCAN's, and its conduction-band bottom 0.41 eV above r²SCAN's, whose gap is 3.87 eV with the supercell's settings. These values leave out spin–orbit coupling, which narrows the ground state's gap by 0.07 eV. HSE06 can make a gap this wide too narrow, and both limits too hopeful. In our tests the limits were up to 0.7 eV too hopeful in main-group oxides and nitrides, and the gaps fell shortest in salts, while those of titanates and a tantalate were about right. The chemical potentials are bounded by the crystal's competing phases, calculated in our DFT code with r²SCAN at 0 K, and by O₂ at 1000 K and 1 bar, with free energies from CODATA and the NIST-JANAF tables. Any lower form of its own formula is ignored.", "p-type limit: not settled, since the atoms didn't settle around one form of interstitial W (6+) and one form of Li on O (3+), which might pin first. The structures that did settle put it at 1.45 eV or more, counted from the valence-band top into the gap. With the Fermi level at that value, the O vacancy (2+) and interstitial Li (+) cost nothing. This is with chemical potentials, counted from the elements at 0 K, of −2.61 eV for Li, −7.98 eV for W and −1.10 eV for O, in equilibrium with O₂ gas at 1000 K and 1 bar.", "In that growth, with the Fermi level at the valence-band top, the formation energies, in the order in which the donors would pin it, are −2.90 eV for the O vacancy (2+), −1.45 eV for interstitial Li (+), −6.88 eV for W on Li (5+), −3.51 eV for Li on O (3+), −3.95 eV for W on Li (4+, spin 1/2), −7.79 eV for the W₂O₁₀ vacancy (8+), −6.78 eV for W on O (8+), −4.62 eV for interstitial W (6+), −4.92 eV for W on O (7+, spin 1/2), −2.34 eV for interstitial W (5+, spin 1/2), −2.41 eV for W on O (6+), −0.16 eV for Li on O (2+, spin 1/2), 0.55 eV for W on O (5+, spin 1/2), 1.12 eV for O on Li (3+), 1.38 eV for O on Li (2+, spin 1/2), 2.82 eV for W on O (4+, spin 1), 0.87 eV for the O vacancy (+, spin 1/2), 6.16 eV for W on O (3+, spin 1/2), 3.07 eV for O on Li (+), 3.54 eV for Li on O (+), 10.99 eV for W on O (2+, spin 1), 7.26 eV for O on W (+, spin 3/2) and 14.76 eV for W on O (+, spin 1/2). For a lower form of W on O (2+, spin 1), a lower form of W on O (4+, spin 1) and a lower form of W on O (6+) there is only a rough estimate from PBEsol, by which each would pin the Fermi level later. Around the O vacancy (2+), its nearest W (at first 1.90 Å away) moves about 0.3 Å outwards, and its 5 nearest Li (at first 2.04 to 2.11 Å away) move about 0.25 Å outwards.", "n-type limit: −0.08 eV, counted from the conduction-band bottom into the gap, and so inside the band. Only with the Fermi level there would the Li vacancy (−) cost nothing. In a gap this wide, the error in that edge leaves it open whether n-type doping is hindered. This is in the growth that favours n-type doping most, with chemical potentials, counted from the elements at 0 K, of −1.03 eV for Li, 0.00 eV for W and −3.96 eV for O, in equilibrium with elemental W and solid Li₆WO₆ from OQMD. The limit depends on how stable solid Li₆WO₆ really is, for which only a predicted structure was used.", "In that growth, with the Fermi level at the conduction-band bottom, the formation energies, in the order in which the acceptors would pin it, are 0.08 eV for the Li vacancy (−), 0.75 eV for Li on W (5−), 2.28 eV for Li on W (4−, spin 1/2), 1.78 eV for Li on O (3−), 3.76 eV for the W vacancy (6−), 4.55 eV for the W vacancy (5−, spin 1/2), 2.15 eV for Li on O (2−, spin 1/2), 3.26 eV for O on Li (3−), 5.29 eV for W on O (4−), 8.15 eV for O on W (6−), 8.62 eV for O on W (5−, spin 1/2), 3.63 eV for interstitial O (2−), 4.72 eV for O on Li (2−, spin 1/2), 10.12 eV for O on W (4−), 3.05 eV for Li on O (−), 6.58 eV for W on O (2−), 11.12 eV for O on W (3−, spin 1/2), 4.90 eV for interstitial O (−, spin 1/2), 5.87 eV for O on Li (−), 6.15 eV for W on O (−, spin 1/2), 13.20 eV for O on W (2−) and 15.42 eV for O on W (−, spin 1/2). Where a defect costs more at a greater charge, by these energies it never takes that charge with the Fermi level in the gap. For a lower form of O on W (6−) there is only a rough estimate from PBEsol, by which it would pin the Fermi level later. Around the Li vacancy (−), its 6 nearest O (at first 2.04 to 2.25 Å away) move about 0.05 Å outwards.", "O on W (2+) is left out, since it doesn't hold that charge here, and takes electrons from the valence band or from distant atoms. O on W (8−), O on W (7−) and W on O (3−) are left out, since each doesn't hold that charge here, and gives electrons to the conduction band or to distant atoms. Whether a defect holds a charge was tested only in PBEsol or r²SCAN, so a state that is left out might be held with the Fermi level between r²SCAN's band edge and HSE06's. The n-type limit lies beyond r²SCAN's own band edge, so such a state could pin the Fermi level sooner. A hole or an electron in a wide orbital that is made of a band's own states is taken to move with that band's edge from r²SCAN to HSE06. The formation energies above include that change, which is 0.82 eV for W on O (2−).", "A self-trapped electron in the perfect crystal, which isn't counted here, costs nothing with the Fermi level 0.86 eV below the conduction-band bottom, so by this method it pins the Fermi level there first.", "The remaining notes are on the crystal's structure and ground state.", "Learned potentials relaxed some other structures of this formula and put them higher, and DFT didn't calculate them, so one may still be lower."]}, "run_times": {"this_property": ["Our DFT code, r²SCAN single point (20 atoms, 72 k-points): 14 s on 4 vCPUs (AMD EPYC).", "Our DFT code, HSE06 single point with band energies (20 atoms, 40 k-points, bands at 7 k-points): 95 s on 16 vCPUs (AMD EPYC).", "Our DFT code, r²SCAN single point with band energies (20 atoms, 120 k-points, bands at 4 k-points): 5 s on 16 vCPUs (AMD EPYC).", "Our DFT code, r²SCAN DFPT Γ-point phonons, permittivity and Born charges with their ground state (20 atoms, 72 k-points, further k-points of its own for the field's response): 46 s on 16 vCPUs (AMD EPYC).", "pydefect, finite-size charge corrections, 178 runs: 2 to 3 s each on 4 vCPUs (AMD EPYC), summing to 6.6 min.", "Its runs, timed or not, include those on the perfect crystal, and any on an element, but not those behind its hull of competing phases."]}}